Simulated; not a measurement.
{"formula": "Zr3PtCu2Al3", "space_group": "P-62m", "property": "phonon-limited electrical resistivity", "method": {"name": "Harmonic phonons and their coupling to the electrons by linear response in r²SCAN, without spin–orbit coupling, and then the Boltzmann equation, whose result our own script scales to the converged plasma energy", "program": "dft", "known_error": "In our tests it gave 0.35 to 1.6 times the measured resistivities of 37 compounds, and typically 0.85 times."}, "notes": ["The mesh of phonons stands for a supercell 12 Å wide. The electrons' smearing of 0.4 eV, with which the phonons were calculated, can hide a weak charge-density wave. For the sums over the Fermi surface, the phonons and their coupling were interpolated onto a much denser mesh.", "The resistivity that is given without an axis is the inverse of the conductivity's mean over directions, the mean free path is a mean too, and the plasma energy a root mean square.", "Spin–orbit coupling is left out, which may matter with Pt.", "In our tests on 20 superconductors, λ in r²SCAN was typically 1.5 times the value inferred from experiment."], "caution": "Some of these results are doubtful; see the notes after them.", "values": {"resistivity_300K_microohm_cm": 48, "resistivity_by_axis_300K_microohm_cm": {"a": 75, "c": 28}, "resistivity_rise_300K_percent_per_K": 0.37, "resistivity_77K_microohm_cm": 7.0, "resistivity_of_8nm_wire_along_best_of_three_axes_300K_microohm_cm": 40, "current_weighted_mean_free_path_300K_nm": 5.6, "drude_lifetime_300K_fs": 15, "electronic_thermal_conductivity_by_wiedemann_franz_300K_W_per_m_K": 15, "plasma_energy_eV": 2.6, "plasma_energy_by_axis_eV": {"a": 2.0, "c": 3.5}, "root_mean_square_fermi_speed_1e6_m_per_s": 0.32, "states_of_both_spins_at_fermi_level_per_eV_per_atom": 0.42, "electron_phonon_coupling_lambda": 0.26, "transport_electron_phonon_coupling": 0.27, "phonon_energy_below_which_half_of_the_transport_coupling_lies_meV": 18, "phonon_energy_below_which_half_of_the_resistivity_at_77K_lies_meV": 18}, "structure": {"cell": {"a": 6.594, "c": 4.047}, "sites": [["Zr", "3f", 0.421, 0, 0], ["Pt", "1a", 0, 0, 0], ["Cu", "2d", "1/3", "2/3", 0.5], ["Al", "3g", 0.7504, 0, 0.5]], "relaxed_in": "r²SCAN", "starting_structure": "a calculated one from the Open Quantum Materials Database"}, "ground_state": {"method": "r²SCAN", "program": "dft", "energy_above_hull_meV_per_atom": 0, "magnetic_order": "none"}, "notes_on_the_results": {"notes": ["In μΩ cm, the resistivity is 1207 times the transport coupling, λ_tr, over the square of the plasma energy in eV, times 0.95 for how fully 300 K excites the phonons, and times 1.03 for the rest: the current favours the states that scatter least, and the bands change within kT of the Fermi level. The rise with temperature and the value at 77 K are by Ziman's formula, which at 77 K lay 10 to 80% above the full Boltzmann equation in our tests.", "The wire is a square one along c, the best of three directions at right angles, whose walls scatter every electron diffusely. Wires in other directions may differ: in our two tests on cubic metals, they gave up to 7% more in NiAl, and about twice as much in ReO₃.", "The mean free path isn't scaled to the converged plasma energy, and its convergence with the mesh for the Fermi surface wasn't checked. With an eighth of the points on the mesh for the Fermi surface, the resistivity comes out 5% lower, and changes by up to 7% along single directions, and the wire's differs by 5%. That is usually mostly the coarser mesh's own error, and no error bar. The full mesh's density of states is within 3% of the converged one. The phonons' own mesh wasn't refined. At q = (0, 0, 0.5) and q = (0.5, 0, 0.5) in the reciprocal axes of the cell that is given, where a distortion would double the primitive cell, the phonons are merely interpolated, so an instability there could be missed."]}, "run_times": {"this_property": ["r²SCAN single point, 2 runs (9 atoms): 14 s (96 k-points) and 34 s (768 k-points) on 4 vCPUs (Intel Xeon).", "r²SCAN relaxation (9 atoms, 324 k-points, 2 steps): 23 s on 4 vCPUs (Intel Xeon).", "r²SCAN DFPT electron–phonon coupling with its ground state, Boltzmann resistivity and Eliashberg equations (9 atoms, 324 k-points, 12-point q-mesh, 6,144-point fine k- and q-mesh): 11 min on 60 vCPUs (Intel Xeon).", "Together these used 11 vCPU-hours."]}}